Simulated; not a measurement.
{"formula": "Cd2SnSiAs4", "space_group": "I-4", "property": "piezoelectric response", "method": {"name": "r²SCAN+rVV10, from the Berry phases and stresses of strained cells, the Born charges and the vibrations at Γ, at 0 K, with the response to a field in r²SCAN", "program": "dft", "known_error": "In our tests of r²SCAN on three crystals like wurtzite, d₃₃ was 2 to 20% from the measured one, and a soft crystal's coefficients, or those whose electrons' and atoms' parts largely cancel, can be much further off."}, "notes": ["The coefficients are the independent ones of one domain, in Voigt's notation, with x along a and y in the plane of a and b. e is for a held strain, and d for a free crystal.", "The values leave out spin–orbit coupling."], "caution": "Some of these results are doubtful; see the notes after them.", "structure": {"cell": {"a": 5.999, "c": 11.454}, "sites": [["Cd", "2a", 0, 0, 0], ["Cd", "2c", 0, 0.5, 0.25], ["Sn", "2b", 0, 0, 0.5], ["Si", "2d", 0, 0.5, 0.75], ["As", "8g", 0.228, 0.2697, 0.6333]], "relaxed_in": "r²SCAN+rVV10", "starting_structure": "a calculated one, made by putting other elements into a structure from the Materials Project or the Crystallography Open Database and relaxing it with the learned potential PET-OMat"}, "values": {"largest_longitudinal_e_C_per_m2": 0.09, "largest_longitudinal_d_pC_per_N": 1.1, "largest_shear_d_pC_per_N": 3.5, "size_of_hydrostatic_d_pC_per_N": 0.0, "largest_longitudinal_g_mV_m_per_N": 8.2, "largest_thickness_coupling_k2_percent": 0.0, "largest_shear_thickness_coupling_k2_percent": 0.4, "largest_clamped_film_e31f_C_per_m2": 0.15, "largest_harvesting_figure_GPa": 0.2, "e_C_per_m2": {"e14": 0.14, "e15": -0.01, "e31": -0.04, "e36": -0.06}, "d_pC_per_N": {"d14": 3.5, "d15": -0.3, "d31": -0.8, "d36": -1.6}, "elastic_constants_GPa": {"C11": 91.9, "C12": 49.4, "C13": 52.3, "C33": 83.3, "C44": 40.0, "C66": 37.6, "C16": 0.6}}, "ground_state": {"method": "r²SCAN+rVV10", "program": "dft", "energy_above_hull_meV_per_atom": 2, "magnetic_order": "none"}, "notes_on_the_results": {"notes": ["The longitudinal e is largest in size along (x, y, z) = (0.50, 0.65, 0.58), at +0.09 C/m². Of that, −0.76 comes from the electrons with the atoms held, and +0.85 from the atoms' shifts.", "A plate's most nearly longitudinal thickness vibration has a coupling k² of under 0.1%, however the plate is cut. A shear thickness vibration's k² is up to 0.4%, with the normal along (x, y, z) = (0.68, 0.73, 0.00).", "In a film that its substrate holds in the plane, the transverse coefficient e₃₁,f, which is the charge on its faces for a stretch in the plane, is up to 0.15 C/m² in size, with the film's normal along (x, y, z) = (0.31, 0.66, 0.68). The harvesting figure e₃₁,f²/ε is up to 0.2 GPa, with the normal along (x, y, z) = (0.31, 0.66, 0.69), where the film's relative permittivity is 15.2.", "In size, the largest longitudinal d is 1.1 pC/N, along (x, y, z) = (0.46, 0.68, 0.58). The largest voltage coefficient g of a plate with electrodes on its faces, which is d over the free crystal's permittivity, both along its normal, is 8.2 mV m/N, along (x, y, z) = (0.45, 0.68, 0.58). The largest shear coefficient of any cut is 3.5 pC/N in size, with the field along (x, y, z) = (0.68, 0.73, 0.00), and the shear in a plane that contains the field. The crystal isn't polar, so an equal pressure on all sides gives no polarisation.", "The electrons' and the atoms' parts largely cancel, so e and the figures that follow from it are rough.", "The remaining notes are on the crystal's structure and ground state.", "At its size, the gap in r²SCAN+rVV10 is typically 20 to 40% too narrow, by our tests, and can be under half the real one."]}, "run_times": {"this_property": ["r²SCAN+rVV10 finite-difference Γ-point phonons with their ground state (8 atoms, 200 k-points): 3.3 min on 16 vCPUs (AMD EPYC).", "r²SCAN DFPT permittivity and Born charges with their ground state (8 atoms, 200 k-points, 5,280-point k-mesh for the field's response in a reduced basis): 23 min on 32 vCPUs (AMD EPYC).", "r²SCAN+rVV10 single point with Berry-phase polarisation, 5 runs (8 atoms, 8×8×8 k-mesh): 31 s to 2.7 min each on 16 vCPUs (AMD EPYC), summing to 5.2 min.", "Together these used 15 vCPU-hours."]}}